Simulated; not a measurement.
{"formula": "Ti5Zn2", "space_group": "C2/m", "property": "magnetic ground state among collinear orders", "method": {"name": "r²SCAN", "program": "dft", "known_error": "On metals with no moment on V to Ni or in an f shell in our tests, it told rightly whether a magnet has a net moment or is an antiferromagnet in 4 of 7, gave moments to 7 of 18 that have no magnetic order, and made weak magnets' moments several times too large. Its competing phases and elements may have used any of our builds. Put on one zero, their energies agreed within 0.13 meV per atom in nine of ten, but about one magnetic run in fifty ended in another state."}, "notes": ["The moments are spins alone, and a site's is that within a sphere whose radius is about 0.4 of its atom's shortest bond.", "A label such as Ti1 counts that element's sites, in the structure's order."], "caution": "Some of these results are doubtful; see the notes after them.", "values": {"magnetic_order": "ferrimagnetic", "kind_of_order_is_decided_in_this_method": false, "net_moment_μB_per_formula_unit": 0.47, "magnetisation_T": 0.048, "site_moments_μB": {"Ti1": 0.25, "Ti2": -0.05, "Ti3": [0.49, -0.32]}, "spin_polarisation_at_fermi_level_percent": -3, "list_of_orders": [{"order": "spins opposed in half of the Ti1–Ti3 pairs at 2.85 Å, half of the Ti3–Ti3 pairs at 2.92 Å, all of the Ti1–Ti1 pairs at 2.98 Å, all of the Ti3–Ti3 pairs at 4.85 Å and half at 4.99 Å", "energy_meV_per_magnetic_atom": -0.1}, {"order": "parallel spins (0.4 μB on only 2/3 of the Ti)", "energy_meV_per_magnetic_atom": 0}, {"order": "spins opposed in none of the Ti3–Ti3 pairs at 2.92 Å, none at 4.85 Å and all at 4.99 Å (0.4 μB on only 2/3 of the Ti)", "energy_meV_per_magnetic_atom": 0.2}]}, "structure": {"cell": {"a": 10.985, "b": 3, "c": 7.122, "beta": 103.42}, "sites": [["Ti", "2a", 0, 0, 0], ["Ti", "4i", 0.1385, 0, 0.44], ["Ti", "4i", 0.279, 0, 0.8426], ["Zn", "4i", 0.4319, 0, 0.2696]], "relaxed_in": "r²SCAN", "starting_structure": "a calculated one from the Alexandria database"}, "ground_state": {"method": "r²SCAN", "program": "dft", "energy_above_hull_meV_per_atom": 48}, "notes_on_the_results": {"notes": ["By their coarse meshes of k-points, the list's energies can be several meV off.", "The polarisation is averaged over about 0.1 eV, and is negative since it favours the minority spin.", "The magnetic order is undecided, since the lowest states are too close to rank with confidence. One of them has opposed spins and no net moment, and the values are for another. Spins are opposed in half of the Ti1–Ti3 pairs at 2.85 Å and in half of the Ti3–Ti3 pairs at 2.89 Å. DFT often gives a metal weak moments that the real one lacks, so this one's may not be real.", "This is the lowest state found from 13 collinear starts. The list's distances and energies, per magnetic atom, are from rougher runs with fewer k-points, on the structure relaxed from parallel spins. The order that ends lowest has half of Ti1–Ti3 at 2.85 Å, half of Ti3–Ti3 at 2.92 Å, none of Ti1–Ti1 at 2.98 Å, none of Ti3–Ti3 at 4.85 Å and half at 4.99 Å opposed. With the two compared states relaxed and with the full k-points, this state lies 2.1 meV per magnetic atom below parallel spins. The order that is lowest in the list ends 0.1 meV per magnetic atom above this one. The list leaves out further states, from +0.9 up. The atoms that count as magnetic here are 3/5 of the Ti.", "In its magnetic order, a distortion strains the crystal by up to 0.5% and shifts atoms by up to 0.01 Å, which is averaged out in the structure that is given."]}}